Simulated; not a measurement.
{"formula": "TiFePt2", "space_group": "I4/mmm", "property": "surface energy and work function", "of": {"face": "(0 0 1)", "terminations": ["TiFe, with 2 Pt at 1.91 Å beneath it as cut", "2 Pt, with TiFe at 1.91 Å beneath it as cut"]}, "method": {"name": "r²SCAN on a slab", "program": "dft", "known_error": "In our r²SCAN tests on four faces of Fe and Ni, work functions were 0.25 to 1.0 eV too low, and Fe's mean surface energy matched measurement; other magnets' are untested."}, "notes": ["The slab was started in the crystal's magnetic order, and no other was tried at the face.", "The surface stress is rough: in our test on one face of a metal, it went from 0.8 to 1.9 N/m with the mesh and the thickness.", "The moments are sizes, for each element's outermost atoms, however deep those lie. Each is within a sphere whose radius is about 0.4 of its atom's shortest bond, so a change in that bond at the face changes the value by that alone.", "The cut breaks 26.5 Fe–Pt (2.73 Å) and 26.5 Ti–Pt (2.73 Å) bonds per nm², for the two new faces together.", "The slab's two sides differ, so its energy and stress are their means, and any pair of numbers is in the order of the terminations.", "The slab is bare and stoichiometric. A learned potential (PET-OMat) chose its cut and starting positions, from which r²SCAN relaxed it, with its middle held. A reconstruction may have been missed, and no other thickness was tried.", "The values leave out spin–orbit coupling.", "The remaining notes are on the crystal's structure and ground state.", "r²SCAN can give a metal moments that are too large, or that the real one lacks, and can choose the wrong order."], "values": {"mean_surface_energy_J_per_m2": 2.48, "work_function_eV": [4.26, 4.73], "mean_tensile_surface_stress_averaged_over_directions_N_per_m": 1.4, "outer_atoms_move_out_from_slab_middle_A": [{"Ti": 0.01, "Fe": -0.09}, {"Pt": -0.13}], "moment_within_spheres_of_topmost_atoms_μB": [{"Ti": 1.21, "Fe": 3.03}, {"Ti": 0.39, "Fe": 3.09}], "their_moment_within_spheres_in_the_crystal_μB": [{"Ti": 0.45, "Fe": 3.04}, {"Ti": 0.45, "Fe": 3.04}]}, "structure": {"cell": {"a": 3.887, "c": 7.648}, "sites": [["Ti", "2a", 0, 0, 0], ["Fe", "2b", 0, 0, 0.5], ["Pt", "4d", 0, 0.5, 0.25]], "relaxed_in": "r²SCAN", "starting_structure": "a calculated one from the Alexandria database", "slab": {"atoms": 12, "thickness_A": 11.5, "surface_cell": {"a": 3.89, "b": 3.89, "gamma": 90.0}}}, "ground_state": {"method": "r²SCAN", "program": "dft", "energy_above_hull_meV_per_atom": 0, "magnetic_order": "ferromagnetic"}, "notes_on_the_results": {"notes": ["Another cut of this face gives 2.41 J/m².", "The remaining notes are on the crystal's structure and ground state.", "An estimate puts this formula's other structure higher. It rests on a stored DFT result in the DFT code's r²SCAN."]}, "run_times": {"this_property": ["The learned potential PET-OMat, first guess at the structure, which DFT may not use (4 atoms): 9 s on 4 vCPUs (Intel Xeon).", "The learned potential PET-OMat, screening and relaxations of candidate slabs, 3 runs (at most 96 atoms): from 26 s (1 face) to 98 s (13 faces) on 16 vCPUs (AMD EPYC), summing to 2.5 min.", "r²SCAN relaxation in a fixed cell (20 atoms, 56 k-points, spin-polarised, cell with vacuum, 11 steps): 2.0 min on 16 vCPUs (Intel Xeon).", "r²SCAN single point (20 atoms, 120 k-points, spin-polarised, cell with vacuum): 35 s on 16 vCPUs (AMD EPYC).", "r²SCAN single point (4 atoms, 3,600 k-points, spin-polarised): 65 s on 4 vCPUs (Intel Xeon Platinum 8488C).", "r²SCAN relaxation in a fixed cell, 4 runs (spin-polarised, cell with vacuum): from 29 s (12 atoms, 100 k-points, 5 steps) to 63 s (24 atoms, 50 k-points, 5 steps) on 16 vCPUs (AMD EPYC), summing to 2.7 min.", "r²SCAN single point, 6 runs (spin-polarised): from 28 s (12 atoms, 196 k-points, cell with vacuum) to 81 s (24 atoms, 98 k-points, cell with vacuum) on 16 vCPUs (AMD EPYC), summing to 4.9 min.", "r²SCAN single point, 2 runs (4 atoms, spin-polarised): 78 s (3,332 k-points) and 89 s (3,724 k-points) on 4 vCPUs (Intel Xeon).", "Together these used 3.6 vCPU-hours.", "These runs were for 5 cuts of its faces together."]}}